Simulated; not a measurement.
{"film": "Mo", "face": "Mo(321)", "precursor": "Mo(CO)6", "co_reactants": ["H2O"], "about": "A calculated cycle of thermal atomic layer deposition (ALD), in growth on one face of the film itself, so it says nothing of nucleation on another material. Its values are calculated, and use a measurement only where they say so. The precursor and the process may never have been tried, and volatility wasn't calculated. * marks an adsorbed species, (g) a gas and (s) a solid. Formulas show which atoms are joined, and no multiple bonds.", "caveat": "In rev-vdW-DF2's tests of this slab with Cl, CO and an adatom, a finer k-mesh than the energies' moved an energy of adsorption by up to 0.02 eV (0.9%), a wider cell (where the site was the same) by 0.010 eV (0.5%), and more held layers by 0.007 eV (0.4%), where the percentages are of those energies' mean size.", "series": ["Thermal ALD on Mo(321) with H2O, in which the metal's precursor changes", "Thermal ALD on Mo(321) from Mo(CO)6, in which the co-reactant changes", "Thermal ALD from Mo(CO)6 and H2O, in which the film or its face changes"], "conditions": "Mo(CO)6 at 10 Pa for 2 s, then H2O at 100 Pa for 10 s, each followed by 5 s in vacuum.", "method": {"slab": "The slab was cut from the crystal at rev-vdW-DF2's lattice (a = 3.149 Å), and is 8.2 Å thick, with its lowest 45% of atoms held. It has narrow (110) terraces, between close-packed steps.", "dft": "Plane-wave PAW DFT in our DFT code. Each adsorbed fragment and each step was calculated alone on a slab about 11 to 14 Å wide. Learned potentials proposed poses and paths, and rev-vdW-DF2 gave the structures and the adsorbates' harmonic vibrations. r²SCAN+rVV10, optB88-vdW and RPBE are single points on those. optB88-vdW is close kin to rev-vdW-DF2, so their agreement shows little. RPBE has no dispersion, and can leave a molecule unbound on those structures, which acts as a false barrier to its landing, so its kinetics means little for bulky precursors.", "network": "The steps were listed by rule: the loss of each ligand, the scissions of small fragments, chosen transfers of H and of ligands, and the ways to volatile products. A step outside that list may be faster. A metal complex or silane that any of our cycles doses is taken only in the pose in which it lands, even where a step makes it on the face. Some have a form that is lower by 0.2 to about 2 eV, so such a step can be far too slow. No step here joins C* to C2*, which can matter. ", "rates": "Harmonic transition-state theory, on the adsorbates' own modes less a saddle's lowest, with those under 50 cm⁻¹ raised to that, and ideal gases with their full entropy. There's no tunnelling, and equivalent paths count once. Diffusion and a molecule's landing in its adsorbed state are assumed to have no barrier. An atom joins or leaves a solid, with no barrier, as a bare adatom. On a flat face a lone one usually lies well above the solid, so the last ligand may leave more easily at a real step or island. A metal atom can also do so with one of the face's O, as at a kink, and in a further run with one halogen. Either can give etching, which may or may not be real. Where DFT's layers of a compound film's own elements, or of Al or Zn, gather into islands, atoms also pass straight between those and the solids, which can speed etching as well as growth, though a step's values are a lone adatom's. Other atoms first have to leave theirs.", "simulation": "Our own mean-field rate equations, with 15 sites a nm² and nothing fitted to measurements, ran from the clean face for up to 100 cycles. Residues can go on building up for thousands, so even a growth that isn't marked as still changing may later fall, or stop. By-products never return, one with a metal, Si or B but no C or H leaves no faster than its vapour pressure in that functional allows (where it isn't also a reactant, and the calculated solids and 100 Pa of O2 can make it up; RPBE's is often many powers of ten above the others', and can give false etching), and the face keeps its structure. In a cycle, residues stay on top and block the face, and a solid that their chemical potentials favour is only noted. The precursor was also run by itself, on the steps that all its cycles on this face share, and once more with its metal's carbides, nitrides, oxides and phosphides free to grow and one atomic layer of the film within reach. Any carbon of its own can also become graphite, with no barrier, in a third such run, and in no other. In those three its own O, and its N except on a nitride, are crowded as its other fragments are. No other solid has a surface of its own, so the model can miss the growth of an oxide that ends a real window. The cycles ended sooner only where they repeated exactly, or were very slow to integrate. Any others are marked as still changing if their deposit varied by over 5% plus 0.005 atoms a nm² in the last 30, unless they swing. A swing's mean can depend on the time steps. Bare foreign adatoms that are under 1e-20 a site name no solid, unless the face also holds islands of them, or bare carbon chains.", "crowding": "A fragment's binding weakens as in DFT's layers of it, or of one with the same two or more atoms other than H, and steeply beyond the densest, which a small cell can make too sharp for a large ligand. Any other, and NH3, is raised by the layer's spreading pressure times its van der Waals footprint, and if it's volatile by at most its binding. Any attraction in DFT's layers is left out, unless single atoms gather into islands. A gas with a calculated vapour pressure counts as volatile above 1e-4 Pa, a sharp switch that can itself start or stop the growth. Only this cycle's own layers lend their curves, so another cycle on this face may crowd the same fragment differently. A molecule that may lie on top of the layer takes almost no room, so one that evaporates slowly can pile up past a layer. A metal complex's saddle is raised as its reactants are, and any other by the mean of its two sides. There are no hydrogen bonds between unlike species, so NH3 and H2O are hindered too much. In 5678 of our rev-vdW-DF2 calculations of a fragment or a saddle in a layer of another, made after this rule was chosen, the mean rise was 0.52 eV, and 0.80 eV by this rule, whose mean error was 0.50 eV (77% of the rises' mean size). 40% of those layers were of O, CO, Cl or F, and 75% on pure metals. A full layer can jam, since a step's products need their whole size in it, which can give a false lack of growth. Growth can be very sensitive to those sizes: making one residue 7% smaller cut one cycle's a hundredfold, and giving fragments that differ only in H their own sizes, in place of one, moved some onsets by over 200 K, in several functionals alike. The model also assumes that H crowds only H, that bare metal atoms crowd only each other, that a co-reactant's own O, N, halogen, Si, B, Al or Zn species crowd only each other (but for O beside a halide or oxide precursor), and that all the rest crowd each other. In DFT's layers those groups do crowd each other. The assumption stands in for a real layer's defects and for reactions on top of it, so the groups' amounts can add up to more than a real face holds. One further run has a single group."}, "checks_against_measurements": ["This model missed our pass mark against published processes (70% of each outcome right, and temperatures within 50 K, better than guessing their median and 75% in order). So did an earlier version, whose cases guided its changes. It ran at its own doses, on flat faces, and is fitted to no case, but wasn't built blind to any. Growth counted, self-limited or not, at any temperature that the paper tried, unless one foreign solid stayed favoured. The figures are rev-vdW-DF2's. Its new cases are too few for a pass. Of 6 processes that grew the metal, it grew it in 3, but all of those are just old cases with one more dose. In 6 that grew an oxide or a nitride, it grew no metal, but nothing else either. For 7 precursors, its temperatures of decomposition were a mean 219 K from the published ones (42% of the absolute temperature; +162 K with its sign), or 120 K (23%; +40 K) if their carbon can become graphite, against 85 K for guessing their median. Many of the published ones are only upper bounds, and one is disputed. On the old cases, which are no test of the changes, it grew the metal in 19 of the 24 that did (RPBE in 4, and rev-vdW-DF2 in 2 if every adsorbate crowds every other), and wrongly in 3 of the 11 that didn't. It was off by 78 K (16%; +58 K) in 18 lowest reported temperatures of growth, against 47 K for guessing, and by 267 K (50%; +255 K) in 8 of decomposition, or 126 K (24%; +37 K) with graphite, against 86 K. Temperatures outside 50 to 650 °C count as those ends, and without graphite 9 of the 15 precursors didn't decompose below 650 °C. Most of the processes that grew the metal burn the ligands of Ru, Rh or Ir, and none confirms the model's growth from a chloride, or of a silicide or an aluminide.", "Against the tabulated enthalpies of 26 whole reactions of 12 precursors (halides, carbonyls and RuO₄), for each molecule of precursor, the mean absolute error was 1.57 eV (47% of the mean size) in rev-vdW-DF2, 1.59 (47%) in r²SCAN+rVV10, 1.94 (57%) in optB88-vdW and 1.76 (52%) in RPBE. Every one was too far uphill in every method, so the methods' spread doesn't show this error. VASP repeated three of them in all but RPBE, and was a further 0.05 to 0.36 eV uphill (2% to 13% of the error). In rev-vdW-DF2, 93 differences between them of over 0.3 eV (5.1 on average) were 15% off, and 95% had the right sign. So rev-vdW-DF2 missed our pass mark (0.5 eV and 15%). For 3 that burn two precursors' ligands, the mean absolute error was 5.53 eV (8.9% of the mean size) in rev-vdW-DF2, 4.46 (7.1%) in r²SCAN+rVV10, 5.67 (9.1%) in optB88-vdW and 4.88 (7.8%) in RPBE. So rev-vdW-DF2 missed our pass mark (the same).", "Against 15 barriers of small molecules on Ru, Rh, Ir and NiAl, derived from measurements (three are those of functionals that match molecular beams, one of them RPBE), the mean absolute error was 0.41 eV (46% of the mean size) in rev-vdW-DF2, 0.50 (55%) in r²SCAN+rVV10, 0.35 (39%) in optB88-vdW and 0.16 (18%) in RPBE. On average rev-vdW-DF2 put the 7 from the gas 0.56 eV (77%) too low, the 5 splittings on the surface 0.29 eV (31%) too low and the 3 recombinations 0.28 eV (22%) too high. In rev-vdW-DF2, 29 differences between them of over 0.2 eV (0.87 on average) were 58% off, and 86% had the right sign. So rev-vdW-DF2 missed our pass mark (0.2 eV and 25%, with differences under 50% off and 85% right in sign). RPBE met it. Trends between faces are barely tested. No measured case had a halogen, a precursor or a large ligand, or was on Mo or a silicide.", "Against 9 binding energies of H, O and small molecules on Ru, Rh and Ir, derived from measurements, the mean absolute error was 0.33 eV (29% of the mean size) in rev-vdW-DF2, 0.49 (43%) in r²SCAN+rVV10, 0.33 (29%) in optB88-vdW and 0.29 (25%) in RPBE. In rev-vdW-DF2, all of them were too strong. RPBE's error is mostly that of NH₃ and two alkanes, which it binds too weakly or not at all. In rev-vdW-DF2, 7 differences between them of over 0.2 eV (0.61 on average) were 25% off, and 100% had the right sign. So rev-vdW-DF2 missed our pass mark (0.2 eV and 25%, with differences under 50% off and 85% right in sign). Trends between faces are barely tested. No measured case had a halogen, a precursor or a large ligand, or was on Mo or a compound."], "this_network": {"fragments": 39, "steps": {"with a saddle": 58, "with no saddle on their lowest proposed path": 2}, "layers": 10}, "how_steps_are_given": "Each functional's list is the reaction energy and the barrier (electronic, in eV), and log10 of the rate constant per second at 200, 300 and 400 °C. All are for the bare face, and count from reactants that lie apart, so crowding changes them. A rate is the constant times each reactant's coverage, and a landing's is for one site at its dose's pressure. The bonds and the prefactor are rev-vdW-DF2's, and the prefactor goes with the electronic barrier at 300 °C. The lists of fastest steps rank only scissions, chosen transfers and desorption, and not additions or most other reverse steps, which may be faster.", "cycle": {"simulation": "rev-vdW-DF2's at 150 °C", "outcome": "growth, with solid MoC favoured; the deposit rises steeply with a longer dose of Mo(CO)6, to several layers; the precursor by itself deposits more if its residues can form Mo2C", "its last cycle's balance for each Mo atom, to two figures, without traces but with side reactions, which an endless supply of gas can make huge": "Mo(CO)6(g) + 0.062 H2O(g) → Mo(s) + 0.062 CO2(g) + 5.9 CO(g) + 0.061 H2(g)", "route": "One closed route along that cycle's net flows, for one unit of Mo. Others run beside it, so its net reaction needn't be the balance. On balance this route takes up no H2O.", "net": {"reaction": "Mo(CO)6(g) → Mo(s) + 6 CO(g)", "electronic energy, and free energy at 200, 300 and 400 °C with each gas at 1 bar, in eV": {"rev-vdW-DF2": [5.08, 1.32, 0.61, -0.1], "r²SCAN+rVV10": [5.26, 1.5, 0.79, 0.09], "optB88-vdW": [5.06, 1.31, 0.59, -0.11], "RPBE": [4.55, 0.79, 0.07, -0.63]}, "agreement": "The functionals agree on the sign at 300 °C, where they differ by up to 0.72 eV, or 140% of its mean size.", "by_other_methods": {"about": "Enthalpy at 298 K, partly from measurement. The gases and the solid's free atoms are in each method, in Gaussians, with rev-vdW-DF2's vibrations. The atoms condense by their elements' measured enthalpies of sublimation (CRC Handbook, 2000), and a compound forms from its elements in rev-vdW-DF2. It has no spin–orbit coupling, whose lowering of a heavy atom would put deposition further downhill. No rate or simulation uses it. Against the tabulated enthalpies of 12 reductions of gaseous halides and oxides by H₂, the mean absolute error was 0.46 eV (20% of the mean size) in ωB97M-V, 0.55 (23%) in ωB97M(2) and 0.35 (15%) in CCSD(T). So ωB97M-V missed our pass mark (0.5 eV and 15%). On the 26 reactions by which the slabs' methods were checked, the mean absolute error was 0.72 eV (21% of the mean size) in ωB97M-V, 0.85 (25%) in ωB97M(2) and 0.32 (9.4%) in CCSD(T). On the 3 that burn ligands, the mean absolute error was 1.68 eV (2.7% of the mean size) in ωB97M-V, 1.68 (2.7%) in ωB97M(2) and 0.32 (2.1%) in CCSD(T) (on the 1 that gave a value). No scored case had Rh or Ir.", "enthalpy_at_25_°C_eV": {"CCSD(T)": 2.57, "ωB97M-V": 2.15, "ωB97M(2)": 3.05}}}, "doses": [{"dose": "Mo(CO)6", "sum": "Mo(CO)6(g) → Mo(s) + 6 CO(g)", "steps": [{"step": "Mo(CO)6(g) → Mo(CO)6*", "rev-vdW-DF2": [-5.35, 0.0, 3.7, 3.7, 3.6], "r²SCAN+rVV10": [-5.97, 0.0, 3.7, 3.7, 3.6], "optB88-vdW": [-4.94, 0.0, 3.7, 3.7, 3.6], "RPBE": [-2.4, 0.0, 3.7, 3.7, 3.6]}, {"step": "Mo(CO)6* → Mo(CO)5* + CO*", "rev-vdW-DF2": [-1.11, 0.02, 12.4, 12.5, 12.5], "r²SCAN+rVV10": [-1.24, 0.0, 12.7, 12.7, 12.7], "optB88-vdW": [-0.99, 0.02, 12.4, 12.4, 12.5], "RPBE": [-0.91, 0.01, 12.5, 12.5, 12.5], "bonds_at_the_saddle": "Mo–C 2.39 Å", "log10_prefactor": 12.6}, {"step": "Mo(CO)5* → Mo(CO)4* + CO*", "rev-vdW-DF2": [-1.05, 0.18, 10.7, 11.1, 11.4], "r²SCAN+rVV10": [-1.3, 0.07, 11.9, 12.1, 12.2], "optB88-vdW": [-1.03, 0.1, 11.6, 11.9, 12.0], "RPBE": [-1.04, 0.0, 13.0, 13.1, 13.1], "bonds_at_the_saddle": "Mo–C 2.71 Å", "log10_prefactor": 12.7}, {"step": "Mo(CO)4* → Mo(CO)3* + CO*", "rev-vdW-DF2": [-0.54, 0.51, 6.9, 7.8, 8.5], "r²SCAN+rVV10": [0.49, 7.1, 8.0, 8.6], "optB88-vdW": [-0.45, 0.56, 6.4, 7.4, 8.1], "RPBE": [-0.28, 0.71, 4.8, 6.1, 7.0], "bonds_at_the_saddle": "Mo–C 2.82 Å", "log10_prefactor": 12.3}, {"step": "Mo(CO)3* → Mo(CO)2* + CO*", "rev-vdW-DF2": [-0.2, 0.42, 8.6, 9.4, 9.9], "r²SCAN+rVV10": [-0.15, 0.44, 8.3, 9.2, 9.8], "optB88-vdW": [-0.19, 0.4, 8.8, 9.5, 10.1], "RPBE": [-0.29, 0.35, 9.3, 10.0, 10.4], "bonds_at_the_saddle": "Mo–C 3.01 Å", "log10_prefactor": 13.0}, {"step": "Mo(CO)2* → Mo(CO)* + CO*", "rev-vdW-DF2": [0.27, 5.7, 6.9, 7.8], "r²SCAN+rVV10": [0.29, 0.67, 5.5, 6.8, 7.6], "optB88-vdW": [0.29, 0.62, 6.0, 7.2, 8.0], "RPBE": [0.34, 0.6, 6.2, 7.3, 8.1], "bonds_at_the_saddle": "Mo–C 2.92 Å", "log10_prefactor": 12.6}, {"step": "Mo(CO)* → Mo* + CO*", "rev-vdW-DF2": [0.22, 0.49, 8.0, 9.0, 9.7], "r²SCAN+rVV10": [0.35, 0.66, 6.2, 7.5, 8.4], "optB88-vdW": [0.16, 0.35, 9.5, 10.2, 10.7], "RPBE": [0.07, 0.07, 12.4, 12.6, 12.8], "bonds_at_the_saddle": "Mo–C 2.79 Å", "log10_prefactor": 13.3}, {"step": "CO* → CO(g)", "times": "6", "rev-vdW-DF2": [2.23, 2.23, -7.3, -3.2, -0.4], "r²SCAN+rVV10": [2.42, 2.42, -9.3, -4.9, -1.8], "optB88-vdW": [2.12, 2.12, -6.1, -2.3, 0.4], "RPBE": [1.59, 1.59, -0.5, 2.4, 4.4], "log10_prefactor": 16.4}, {"step": "Mo* → Mo(s)", "reaction_energy_eV": {"rev-vdW-DF2": -0.52, "r²SCAN+rVV10": -0.58, "optB88-vdW": -0.5, "RPBE": -0.5}}]}]}, "competing_reactions": {"fastest_steps_of_each_reactant_and_ligand": {"Mo(CO)6*": [{"step": "Mo(CO)6* → Mo(CO)5* + CO*", "values": "as above"}, {"step": "Mo(CO)6* → Mo(CO)6(g)", "rev-vdW-DF2": [5.35, 5.35, -37.9, -27.8, -20.7], "r²SCAN+rVV10": [5.97, 5.97, -44.5, -33.2, -25.3], "optB88-vdW": [4.94, 4.94, -33.5, -24.2, -17.7], "RPBE": [2.4, 2.4, -6.5, -1.9, 1.3], "log10_prefactor": 19.3}], "H2O*": [{"step": "H2O* + O* → 2 OH*", "note": "Its lowest proposed path had no saddle. Any further barrier is the height of a pose on that path over the lowest one.", "rev-vdW-DF2": [-0.94, 0.0, 12.7, 12.5, 12.3], "r²SCAN+rVV10": [-1.05, 0.0, 12.7, 12.5, 12.3], "optB88-vdW": [-0.99, 0.0, 12.7, 12.5, 12.3], "RPBE": [-1.0, 0.22, 9.8, 10.1, 10.3], "log10_prefactor": 12.5}, {"step": "H2O* → OH* + H*", "rev-vdW-DF2": [-1.72, 0.36, 10.4, 10.7, 11.0], "r²SCAN+rVV10": [-1.91, 0.39, 10.0, 10.4, 10.7], "optB88-vdW": [-1.76, 0.38, 10.2, 10.5, 10.8], "RPBE": [-1.67, 0.54, 8.5, 9.2, 9.7], "bonds_at_the_saddle": "O–H 1.29 Å", "log10_prefactor": 13.9}, {"step": "H2O* → H2O(g)", "rev-vdW-DF2": [0.85, 0.85, 6.8, 8.2, 9.1], "r²SCAN+rVV10": [0.98, 0.98, 5.4, 7.1, 8.2], "optB88-vdW": [0.85, 0.85, 6.8, 8.2, 9.2], "RPBE": [0.47, 0.47, 10.8, 11.5, 12.0], "log10_prefactor": 15.7}], "CO*": [{"step": "CO* → C* + O*", "rev-vdW-DF2": [-1.35, 0.55, 7.0, 7.9, 8.6], "r²SCAN+rVV10": [-1.5, 0.56, 6.8, 7.8, 8.5], "optB88-vdW": [-1.36, 0.54, 7.1, 8.0, 8.7], "RPBE": [-1.21, 0.62, 6.2, 7.3, 8.1], "bonds_at_the_saddle": "C–O 1.81 Å", "log10_prefactor": 12.8}, {"step": "CO* → CO(g)", "values": "as above"}]}, "the_precursor_alone": {"about": "One dose and purge of the precursor on the clean face at 400 °C, in rev-vdW-DF2's simulation.", "gases_given_off_less_taken_up_per_nm2": {"CO(g)": 16000, "Mo(CO)6(g)": -2700, "CO2(g)": 0.024}, "left_on_each_nm2": {"O*": 5.4, "C*": 4.0, "C2*": 0.72}, "one_of_its_routes": "Mo(CO)6(g) → Mo(s) + 6 CO(g)", "steps": [{"step": "Mo(CO)6(g) → Mo(CO)6*", "values": "as above"}, {"step": "Mo(CO)6* → Mo(CO)5* + CO*", "values": "as above"}, {"step": "Mo(CO)5* → Mo(CO)4* + CO*", "values": "as above"}, {"step": "Mo(CO)4* → Mo(CO)3* + CO*", "values": "as above"}, {"step": "Mo(CO)3* → Mo(CO)2* + CO*", "values": "as above"}, {"step": "Mo(CO)2* → Mo(CO)* + CO*", "values": "as above"}, {"step": "Mo(CO)* → Mo* + CO*", "values": "as above"}, {"step": "CO* → CO(g)", "times": "6", "values": "as above"}, {"step": "Mo* → Mo(s)", "values": "as above"}]}, "by_thermodynamics": {"about": "Each reactant's most favourable overall reaction by itself or with the film, whatever its rate, among the calculated solids and this network's gases, by rev-vdW-DF2's free energy at 300 °C.", "Mo(CO)6": {"reaction": "14 Mo(s) + Mo(CO)6(g) → 6 Mo2C(s) + 3 MoO2(s)", "electronic energy, and free energy at 200, 300 and 400 °C with each gas at 1 bar, in eV": {"rev-vdW-DF2": [-12.88, -11.18, -10.78, -10.4], "r²SCAN+rVV10": [-13.41, -11.72, -11.31, -10.93], "optB88-vdW": [-13.02, -11.33, -10.93, -10.54], "RPBE": [-7.84, -6.15, -5.75, -5.36]}, "agreement": "The functionals agree on the sign at 300 °C, where they differ by up to 5.56 eV, or 57% of its mean size."}, "H2O": {"reaction": "1/2 Mo(s) + H2O(g) → 1/2 MoO2(s) + H2(g)", "electronic energy, and free energy at 200, 300 and 400 °C with each gas at 1 bar, in eV": {"rev-vdW-DF2": [-0.71, -0.67, -0.63, -0.59], "r²SCAN+rVV10": [-0.76, -0.72, -0.67, -0.63], "optB88-vdW": [-0.9, -0.86, -0.81, -0.77], "RPBE": [-0.23, -0.19, -0.15, -0.11]}, "agreement": "The functionals agree on the sign at 300 °C, where they differ by up to 0.66 eV, or 117% of its mean size."}}, "decomposition_in_the_gas": {"method": "Single points in Gaussian bases in our DFT code, on PBE0-D3(BJ) structures, for the single steps that a search with the learned potential OrbMol-v2 found likeliest. Saddles have transition-state theory's rates, and bonds that break without one a ceiling, from rejoining at every collision. The rates are for 10 Pa of the vapour in 100 Pa of N2, and are forward ones alone, so less is lost where the products rejoin. Surfaces, chains and routes of several steps aren't counted, and can be far faster. Against 5 measured rates of silanes' and aluminium alkyls' eliminations at high pressure, the rates were off by a mean factor of 18.1 in ωB97M-V, 19.8 in PBE0-D3(BJ) and 86.0 in r²SCAN-D4. As free-energy barriers, in ωB97M-V, 8 differences between them of over 0.2 eV (0.68 on average) were 29% off, and 100% had the right sign. So ωB97M-V missed our pass mark (tenfold, with differences under 50% off and 85% right in sign). No transition metal's rate was checked, nor the slowing at low pressure. These rates aren't in the simulation.", "Mo(CO)6": {"fastest_at_400_°C": "Mo(CO)6 → Mo(CO)5 + CO", "log10 of a ceiling on the calculated channels' forward rate per second at 200, 300 and 400 °C": {"ωB97M-V": [1.6, 4.4, 5.6], "PBE0-D3(BJ)": [0.0, 3.2, 5.1], "r²SCAN-D4": [0.0, 3.2, 5.1], "ωB97M(2)": [0.3, 3.5, 5.2], "CCSD(T)": [1.2, 4.1, 5.5]}}, "H2O": {"fastest_at_400_°C": "H2O → OH + H", "log10 of a ceiling on the calculated channels' forward rate per second at 200, 300 and 400 °C": {"ωB97M-V": [-45.4, -36.0, -29.4], "PBE0-D3(BJ)": [-44.1, -35.0, -28.5], "r²SCAN-D4": [-44.1, -34.9, -28.5], "ωB97M(2)": [-45.7, -36.3, -29.6], "CCSD(T)": [-45.7, -36.3, -29.6]}}}}, "simulated_growth": {"about": "Simulated every 25 °C. Growth is the metal's atoms a nm² in the last cycle, and counts from 0.15. It's unlimited, as in chemical vapour deposition, if it's over 30 or if a dose of the precursor by itself still deposits over a quarter as much after 200 to 1,900 s of it, on the shared steps, which lack any traps or routes that this cycle's add. That deposit may then still be changing, by tenfold or more. What one reactant deposits otherwise is named at about that share, and etching is a net loss of the metal. Such rates assume an endless supply of gas. Self-limited growth needn't be saturated, since the cycle may clear the residues that stop a reactant by itself. A window is where growth is self-limited, the metal's share of the deposit is within 9 at.% of the film's, the precursor doesn't go on depositing with its residues, and no foreign solid is named. One is named only if it's favoured at the end of every dose (in unlimited growth, of the precursor's), among the elements and the incomplete set of compounds, nearly all binary, that were calculated. The face also has to hold over one atom a nm² of each of its foreign elements, even if only in whole ligands, so a solid may be favoured within a window too. Of several, the one that gains most for each of its atoms is named, though another may be more stable. Wherever growth passed those tests as self-limited, up to five cycles were also run with the precursor's dose 100 times as long, and likewise with that of any co-reactant with Al or Zn. The precursor's part of a deposit is its metal, and that co-reactant's is all the rest. Unless that part was then under 4.5 atoms a nm², or under 7.5 times the usual growth, whole runs followed with the dose 10 and 100 times as long, and one that swings gives its mean. A rise from one length to the next is steep if each usual dose's length adds over 0.15 atoms a nm², and over a quarter of the usual growth. Growth doesn't count as self-limited where that part passes 45 atoms a nm² (80 for the precursor on a metal, with a co-reactant of Si or B, or with one of Al or Zn where the precursor alone deposits under 0.15) with or after a steep rise, even if it then levels off. Where the hundredfold dose gave under 45, but over 13.5 and over 22.5 times the usual growth, a dose 1,000 times as long was run too, which counts only if its own rise is steep. All those runs start from the clean face, which a longer dose can poison sooner, so a rise can be missed. The amounts are given up to 400 °C, and not for the further runs. All four functionals put every checked deposition from a halide, a carbonyl or RuO4 too far uphill, by about half of its enthalpy's mean size, so a lack of growth, or etching, may be false even where they agree.", "doubt": "In the model all sites are alike, and each fragment and top has the best place that was found, so on this face every site can act as the step's edge, and the terraces have no paths of their own. The precursor's carbon has no sink in the model's main runs, so any that stays shuts the face, and limits the growth by assumption. A lack of deposition by the precursor alone, or a window's upper end, is therefore no sign that it's stable. In the other limit, if its carbon can also become graphite with no barrier, which may be too easy, the precursor alone first goes on depositing at 100 °C in rev-vdW-DF2. Only bare C atoms and chains become graphite, so any other fragments can jam the face, and delay that by over 100 K. Growth counts as self-limited at 175 °C in RPBE, though it's unlimited at a lower temperature. Only thresholds tell the two apart, so it may still rise in step with the dose. Near or below the simulated amounts of C* and O*, DFT's layers rebuild the face or react, so their saturation is unsure, and a real face may go on reacting.", "rev-vdW-DF2": {"outcomes": {"50 to 75 °C": "no growth of Mo, with solid C favoured", "100 °C": "unlimited growth, with solid C favoured", "125 °C": "growth, with solid C favoured; the deposit rises steeply with a longer dose of Mo(CO)6, to several layers; the precursor by itself deposits more if its residues can form Mo2C", "150 °C": "growth, with solid MoC favoured; the deposit rises steeply with a longer dose of Mo(CO)6, to several layers; the precursor by itself deposits more if its residues can form Mo2C", "175 to 650 °C": "unlimited growth, with solid C favoured"}, "°C": [100, 150, 200, 250, 300, 350, 400], "Mo in a cycle": [0.18, 7.7, 280, 4700, 43000, 18000, 16000], "Mo from the precursor alone, with no sink for its carbon": [0.24, 1.0, 1.3, 24, 130, 520, 1500], "the same if its residues can form solids": [0.24, 2.9, 0.42, 0.23, 0.17, 0.13, 0.099], "Mo from the precursor alone, if its residues can form solids, and its carbon graphite, with no barrier": [0.24, 2.9, 0.42, 0.23, 0.17, 0.13, 0.099], "atoms a nm² in a cycle with longer doses of Mo(CO)6": {"125 °C": {"times as long": [1, 10, 100], "Mo": [0.98, 8.9, 100]}, "150 °C": {"times as long": [1, 10, 100], "Mo": [7.7, 74, 900]}}, "C left in broken ligands by its first dose": [1.9, 5.9, 6.0, 6.3, 6.0, 5.8, 5.4], "at_75_°C_where_the_cycles_give_no_growth": {"left_on_each_nm2": {"O*": 17, "H*": 9.4, "C*": 5.7, "Mo(CO)4*": 0.87}, "most_limiting_step": "CO* → CO(g), in the dose and purge of Mo(CO)6. Its barrier on the bare face is 2.23 eV. Made ten times faster both ways, it raises the growth a few cycles later from 0.049 to 0.12, the most of 9 tried that pile up no residue. Over the last 20 of 200 more cycles the mean growth is 0.1 with that haste, and 0.047 without."}}, "r²SCAN+rVV10": {"outcomes": {"50 to 125 °C": "no growth of Mo, with solid C favoured", "150 °C": "unlimited growth, with solid C favoured; the precursor by itself deposits more if its residues can form Mo2C", "175 °C": "growth, with solid MoC favoured; the deposit rises steeply with a longer dose of Mo(CO)6, to several layers; the precursor by itself deposits more if its residues can form Mo2C", "200 °C": "growth, with solid MoO2 favoured; the deposit rises steeply with a longer dose of Mo(CO)6, to several layers; the precursor by itself deposits more if its residues can form Mo2C", "225 °C": "unlimited growth, with solid C favoured; the precursor by itself deposits more if its residues can form Mo2C", "250 to 650 °C": "unlimited growth, with solid C favoured"}, "°C": [100, 150, 200, 250, 300, 350, 400], "Mo in a cycle": [0.02, 0.35, 15, 350, 4900, 37000, 36000], "Mo from the precursor alone, with no sink for its carbon": [0.009, 0.44, 0.4, 2.2, 38, 220, 730], "the same if its residues can form solids": [0.0077, 1.3, 14, 12, 3.7, 1.3, 0.57], "Mo from the precursor alone, if its residues can form solids, and its carbon graphite, with no barrier": [0.0077, 1.3, 14, 12, 3.7, 1.3, 0.57], "atoms a nm² in a cycle with longer doses of Mo(CO)6": {"175 °C": {"times as long": [1, 10, 100], "Mo": [2.3, 22, 250]}, "200 °C": {"times as long": [1, 10, 100], "Mo": [15, 160, 1600]}}, "C left in broken ligands by its first dose": [1.4, 2.5, 5.7, 5.8, 6.4, 6.3, 6.1], "at_125_°C_where_the_cycles_give_no_growth": {"left_on_each_nm2": {"O*": 19, "H*": 10, "C*": 4.6, "CCO*": 1.6}, "most_limiting_step": "CO* → CO(g), in the dose and purge of Mo(CO)6. Its barrier on the bare face is 2.42 eV. Made ten times faster both ways, it raises the growth a few cycles later from 0.1 to 0.29, the most of 9 tried that pile up no residue. Over the last 20 of 200 more cycles the mean growth is 0.22 with that haste, and 0.085 without."}}, "optB88-vdW": {"outcomes": {"50 to 75 °C": "no growth of Mo, with solid C favoured", "100 °C": "unlimited growth, with solid C favoured; the precursor by itself deposits more if its residues can form MoO2", "125 °C": "growth, with solid C favoured; the deposit rises steeply with a longer dose of Mo(CO)6, to several layers; the precursor by itself deposits more if its residues can form Mo2C", "150 °C": "growth, with solid MoO2 favoured; the deposit rises steeply with a longer dose of Mo(CO)6, to several layers; the precursor by itself deposits more if its residues can form Mo2C", "175 to 225 °C": "unlimited growth, with solid C favoured; the precursor by itself deposits more if its residues can form Mo2C", "250 to 650 °C": "unlimited growth, with solid C favoured"}, "°C": [100, 150, 200, 250, 300, 350, 400], "Mo in a cycle": [0.29, 20, 720, 10000, 40000, 3500, 7600], "Mo from the precursor alone, with no sink for its carbon": [0.2, 0.27, 0.37, 10, 74, 300, 1300], "the same if its residues can form solids": [1.7, 35, 630, 320, 73, 20, 7.2], "Mo from the precursor alone, if its residues can form solids, and its carbon graphite, with no barrier": [1.7, 35, 630, 320, 73, 20, 7.2], "atoms a nm² in a cycle with longer doses of Mo(CO)6": {"125 °C": {"times as long": [1, 10, 100], "Mo": [2.4, 22, 250]}, "150 °C": {"times as long": [1, 10, 100], "Mo": [20, 210, 2500]}}, "C left in broken ligands by its first dose": [2.2, 5.7, 6.4, 6.1, 5.9, 5.9, 5.3], "at_75_°C_where_the_cycles_give_no_growth": {"left_on_each_nm2": {"O*": 17, "H*": 8.2, "C*": 3.9, "CCO*": 2.5}, "most_limiting_step": "CO* → CO(g), in the dose and purge of Mo(CO)6. Its barrier on the bare face is 2.12 eV. Made ten times faster both ways, it raises the growth a few cycles later from 0.095 to 0.26, the most of 11 tried that pile up no residue. Over the last 20 of 200 more cycles the mean growth is 0.24 with that haste, and 0.09 without."}}, "RPBE": {"outcomes": {"50 °C": "no growth of Mo, with solid Mo2C favoured; the precursor by itself deposits more if its residues can form Mo2C", "75 to 150 °C": "unlimited growth, with solid C favoured; the precursor by itself deposits more if its residues can form Mo2C", "175 °C": "self-limited growth, with solid C favoured; the precursor by itself deposits more if its residues can form Mo2C", "200 °C": "unlimited growth, with solid C favoured", "225 to 650 °C": "unlimited growth, with solid Mo2C favoured"}, "°C": [100, 150, 200, 250, 300, 350, 400], "Mo in a cycle": [1.4, 0.78, 31, 3100, 11000, 6900, 16000], "Mo from the precursor alone, with no sink for its carbon": [12, 1.1, 1.1, 13, 98, 250, 370], "the same if its residues can form solids": [140, 7.6, 4.2, 2.7, 2.0, 1.6, 1.7], "Mo from the precursor alone, if its residues can form solids, and its carbon graphite, with no barrier": [140, 7.6, 4.2, 2.7, 2.0, 1.6, 1.7], "still_changing_in_the_last_cycle": "100 to 225 °C", "earlier_cycles_that_did_grow_where_the_last_doesn't,_if_ten_or_more": {"50 °C": 18}, "C left in broken ligands by its first dose": [3.9, 3.8, 5.0, 4.9, 4.8, 4.5, 3.7], "at_50_°C_where_the_cycles_give_no_growth": {"left_on_each_nm2": {"O*": 10, "C*": 8.9, "H*": 1.8}, "most_limiting_step": "Mo(CO)2* → Mo(CO)* + CO*, in the dose and purge of Mo(CO)6. Its barrier on the bare face is 0.60 eV. Made ten times faster both ways, it raises the growth a few cycles later from 0.027 to 0.14, the most of 7 tried that pile up no residue. Over the last 20 of 200 more cycles the mean growth is 0.13 with that haste, and 0.024 without."}}, "rev-vdW-DF2, if every adsorbate crowds every other": {"50 to 100 °C": "no growth of Mo, with solid C favoured", "125 to 150 °C": "no growth of Mo, with solid C favoured; the precursor by itself deposits more if its residues can form Mo2C", "175 to 650 °C": "no growth of Mo, with solid MoO2 favoured"}}, "one_simulated_cycle": {"about": "Cycle 100 of rev-vdW-DF2's simulation at 150 °C, on each nm². Only the largest amounts are given.", "doses": [{"dose": "Mo(CO)6", "gases_given_off_less_taken_up": {"CO(g)": 45, "Mo(CO)6(g)": -7.7, "H2(g)": 0.14, "CO2(g)": 0.11}, "left_after_its_purge": {"O*": 16, "C*": 8.3, "H*": 5.7, "C2*": 0.36, "CCO*": 0.24}}, {"dose": "H2O", "gases_given_off_less_taken_up": {"H2O(g)": -0.47, "CO2(g)": 0.36, "H2(g)": 0.33, "CO(g)": 0.027}, "left_after_its_purge": {"O*": 16, "C*": 8.7, "H*": 6.0, "C2*": 0.17}}], "atoms_still_piling_up_in_each_cycle": {"H": 0.0071}}, "simulated_window_up_to_400_°C": {"rev-vdW-DF2": "none", "r²SCAN+rVV10": "none", "optB88-vdW": "none", "RPBE": "none", "agreement": "No functional has one.", "rev-vdW-DF2, if every adsorbate crowds every other": "none", "self-limited growth, without the window's other conditions": {"rev-vdW-DF2": "none", "r²SCAN+rVV10": "none", "optB88-vdW": "none", "RPBE": "175 °C"}}}